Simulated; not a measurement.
{"formula": "BaCaPdAu", "space_group": "R3m", "property": "optical response and colour of a metal", "method": {"name": "r²SCAN", "program": "dft", "known_error": "In our tests on 21 metals, its reflectance near 633 nm missed the measured one by 4 percentage points in the median, but by 19 to 28 in copper, TiN and AuAl₂, and in an earlier test by 38 in VN."}, "notes": ["The spectrum is that of independent particles, without local fields or spin–orbit coupling. The free electrons' damping isn't calculated, but taken as 0.1 eV. The transitions between bands are smeared by 0.1 eV, and their lifetimes, which would smooth peaks and dips, are left out.", "A reflectance is a flat surface's at normal incidence, and the colour is that of its mirror reflection in daylight. They and ε are means over polarisations. The film is free-standing and has that mean ε, and the sunlight is AM1.5G. The sphere is far smaller than the wavelength, and a value for a range is a mean over photon energy. The dip is the lowest clear local minimum from 390 to 750 nm, and its place is only rough.", "r²SCAN puts the filled d bands of Au too high, so any transitions from them begin too low, in a true metal by some tenths of an eV.", "The lowest plasmon is taken as the first energy at which ε₁ rises through zero with an ε₂ under 2, or under 5 if that zero is sharp. The strongest peak of energy loss can lie far higher."], "structure": {"cell": {"a": 4.948, "c": 16.392}, "sites": [["Ba", "3a", 0, 0, 0], ["Ca", "3a", 0, 0, 0.4963], ["Pd", "3a", 0, 0, 0.7934], ["Au", "3a", 0, 0, 0.2109]], "relaxed_in": "r²SCAN", "starting_structure": "a calculated one from the Alexandria database"}, "values": {"unscreened_plasma_energy_of_free_electrons_eV": 3.53, "least_unscreened_plasma_energy_over_polarisations_eV": 3.39, "polarisation_of_plasmon_and_onset": "none, as they are those of the mean ε", "lowest_plasmon_eV": 7.78, "interband_onset_eV": null, "reflectance_percent": {"450 nm": 49, "550 nm": 49, "633 nm": 56, "650 nm": 56}, "permittivity_at_633_nm": {"ε1": -5.1, "ε2": 12}, "dip_in_reflectance": {"wavelength_nm": 500, "reflectance_percent": 37}, "interband_ε2": {"0.5 eV": 23, "0.75 eV": 23, "1 eV": 21, "1.25 eV": 16, "1.5 eV": 21, "2 eV": 11, "3 eV": 7.3, "5 eV": 3.9}, "plasmonic_quality_−ε1/ε2_at_633_nm": 0.42, "colour_CIELAB": {"L*": 75, "a*": 9, "b*": 3, "C*": 10}, "sunlight_absorbed_by_an_opaque_piece_percent": 47, "daylight_through_a_10_nm_film_percent": 43, "width_of_hyperbolic_range_eV": 0.0, "absorption_of_a_small_sphere_in_water_um2_per_um3": {"400 to 700 nm": 27, "700 to 1350 nm": 6.8}, "mean_interband_ε2_from_800_to_2500_nm": 20}, "ground_state": {"method": "r²SCAN", "program": "dft", "energy_above_hull_meV_per_atom": 74, "magnetic_order": "none"}, "notes_on_the_results": {"notes": ["The free electrons' plasma energy is 3.53 eV (3.6 across c and 3.4 along c). The mean ε₁ first rises through zero at 1.17 eV, but with an ε₂ of 16 that is too damped to count as a plasmon. The lowest zero that is sharp, or has little loss, is the plasmon at 7.78 eV. By axis, the lowest plasmons are: 7.76 eV (a zero at 1.28 eV is too damped) across c and 4.20 eV (a zero at 0.78 eV is too damped) along c.", "Up to 8 eV, the mean ε₂ of the transitions between bands has local peaks of 25 at 0.6 eV, 21 at 1.5 eV, 12 at 2.7 eV and 4.8 at 5.4 eV. It is already over 1 at 0.3 eV, the lowest energy that is looked at, so no onset is given. A clear window, in which it stays under 1 just above the plasmon, is looked for only where the plasmon lies under 5 eV.", "At 633 nm, by axis, ε is −8.1 + 13i across c and 0.88 + 11i along c. Depending on the polarisation, it reflects 62% across c and 42% along c, a contrast of 20 points.", "Between 0.5 and 5 eV, a small sphere of it in water absorbs with its most prominent peak at 3.92 eV, where its cross-section for each volume is 92 μm² per μm³ and ε is −2.0 + 2.8i for the polarisation that absorbs most. The sphere's plasmon needs ε₁ near −3.5 and a small ε₂.", "From 5.59 eV to 6.26 eV, ε₁ is negative for one polarisation and positive for another, and that is the widest of several such stretches. But to count as hyperbolic it has to be larger in size than ε₂ in both, and no such range is 0.05 eV wide. Within that stretch it comes nearest at 5.76 eV, where ε is 0.80 + 3.6i across c and −1.1 + 3.4i along c."]}, "run_times": {"this_property": ["r²SCAN single point with independent-particle optics (4 atoms, 675 k-points, 77 bands, k·p interpolation between the k-points): 79 s on 4 vCPUs (AMD EPYC)."]}}